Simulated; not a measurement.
{"formula": "Rb2AuF", "space_group": "Pnma", "property": "electric field gradients and quadrupole couplings", "method": {"name": "r²SCAN+rVV10", "program": "dft", "known_error": "These runs use's own PAW data, which differ from the ground state's."}, "notes": ["The gradients are for atoms at rest. Vzz is the tensor's principal value of largest size. A coupling is the size of eQVzz/h, for the isotope's tabulated quadrupole moment Q (Stone, IAEA, INDC(NDS)-0833, 2021). A site's number counts its element's sites in the structure's order.", "Spin–orbit coupling is left out, which can move the gradients at and beside Au. In our tests it moved some heavy elements' by next to nothing, and Bi's in Bi₂Se₃ by over half.", "The remaining notes are on the crystal's structure and ground state.", "In our tests on compounds of Rh, Ir, Pd, Pt or Au with oxygen or a halogen, the gap in r²SCAN+rVV10 was typically 30 to 50% narrower than HSE06's, which may itself be too wide."], "values": {"sites": {"Rb1": {"Vzz_1e21_V_per_m2": -7.89, "asymmetry": 0.04, "isotope": "87Rb", "quadrupole_coupling_size_MHz": 25.5, "highest_NQR_line_MHz": 12.7}, "Rb2": {"Vzz_1e21_V_per_m2": -5.15, "asymmetry": 0.33, "isotope": "87Rb", "quadrupole_coupling_size_MHz": 16.6, "highest_NQR_line_MHz": 8.46}, "Au": {"Vzz_1e21_V_per_m2": -2.46, "asymmetry": 0.21, "Vzz_axis": "at 70° to its shortest bond (to Rb)", "isotope": "197Au", "quadrupole_coupling_size_MHz": 32.6, "highest_NQR_line_MHz": 16.4}, "F": {"Vzz_1e21_V_per_m2": -0.33, "asymmetry": 0.35}}}, "structure": {"cell": {"a": 7.616, "b": 4.762, "c": 13.471}, "sites": [["Rb", "4c", 0.1427, 0.25, 0.2375], ["Rb", "4c", 0.1812, 0.25, 0.5318], ["Au", "4c", 0.1197, 0.25, 0.8731], ["F", "4c", 0.4206, 0.25, 0.1091]], "relaxed_in": "r²SCAN+rVV10", "starting_structure": "a calculated one from the Alexandria database"}, "ground_state": {"method": "r²SCAN+rVV10", "program": "dft", "energy_above_hull_meV_per_atom": 77, "magnetic_order": "none"}, "notes_on_the_results": {"notes": ["By Löwdin's projections in the DFT code, Au's d orbitals hold 9.96 electrons, and dxy + dx²−y² − (dxz + dyz)/2 − dz² is 0.00, with z along the axis of Vzz. These counts move charge from anions to cations, so they compare only between sites with like neighbours, and to about 0.03 electron. A positive imbalance makes Vzz more positive, but uneven p orbitals, which aren't counted, often outweigh it.", "The gradient at Au is less sure than the known error says. Those of linear gold(I) were 11 to 38% too small, and those of square-planar gold(III) up to 1.9 mm/s off, most of all where the measured one is near zero."]}, "run_times": {"this_property": ["r²SCAN+rVV10 single point with electric field gradients (16 atoms, 108 k-points): 50 s on 4 vCPUs (Intel Xeon).", "r²SCAN+rVV10 single point (16 atoms, 108 k-points): 22 s on 16 vCPUs (Intel Xeon).", "Together these used 9.2 vCPU-minutes."]}}